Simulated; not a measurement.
{"material": "amorphous B₅₂Mg₂₀Ca₁₄Zr₁₄ oxide", "family": "silicate glasses and oxynitrides", "design": {"base": "B", "second": "Ca", "second_percent": 14, "third": "Mg", "third_percent": 20, "fourth": "Zr", "fourth_percent": 14, "nitrogen": 0}, "nominal_atomic_percent": {"B": 21.67, "Ca": 5.83, "Mg": 8.33, "O": 58.33, "Zr": 5.83}, "method": "The learned potential PET-MAD-S 1.6 cooled 6 melts of about 102 atoms (starting temperature 2600 to 3000 K) at 71 to 84 K/ps, with its pressure corrected to DFT's, to 45% of their starting temperature, and then to 300 K in a few ps. r²SCAN+rVV10 then relaxed each glass's atoms and volume at 0 K. Springs kept the hot anions from pairing. So fast a quench leaves more disorder than a real glass has, and the composition may really crystallise or unmix. VASP then calculated the cells in r²SCAN+rVV10 at one k-point, without spin. A cell counts as relaxed if no force is over 0.15 eV/Å. A learned potential proposes how the ions follow a strain or a field, and directions in which it slides are pinned. That can leave one cell's modulus a fifth too high. The moduli are Voigt's averages, an upper bound. Neighbours are counted within 1.32 times the cation's usual distance to its three nearest anions, and their means are over the cations. The mean bond length averages each kind of bond's median. The formation energy is from the elements' crystals and molecules, whose runs had their own cutoff and k-meshes, with no correction. The electrons' responses are plain r²SCAN's. The spectrum is of independent electrons on a finer mesh, with the empty bands raised by HSE06's shift. Tauc's line is fitted where α is 30,000 to 200,000 per cm, and no gap is given where it ends well below the cells' lowest transitions. The index is at 633 nm, from ε∞ in a finite field, with that spectrum's dispersion.", "check_against_measurements": {"summary": "Against measurements on dense films and bulk glasses of oxides and oxynitrides, this method's mean error, and its root-mean-square error in a change, were: density 1% low and 5% (45 cases); Young's modulus 18% low and 21% (29 cases); index 1% high and 3% (34 cases); dielectric constant κ 3% low and 37% (76 cases); Tauc gap 13% low and 23% (31 cases, and 1 with no value). Over amorphous materials of all sorts, they were 1% high and 2% for 50 bond lengths, and 1% high and 13% for 53 coordination numbers. No formation energy or thermal conductivity was compared.", "properties": {"density": {"bar": "met", "least_change_taken_as_resolved": "12%"}, "Young's modulus": {"bar": "missed, with an error in a change of 21% (23% among films), against a bar of 11% and 64% for predicting no change", "least_change_taken_as_resolved": "26%"}, "refractive index": {"bar": "missed, with an error in a change of 4.1% among films, against a bar of 3.5% and 19% for predicting no change", "least_change_taken_as_resolved": "7%"}, "dielectric constant κ": {"bar": "missed, with an error in a change of 37% (45% among films), against a bar of 15% and 90% for predicting no change", "least_change_taken_as_resolved": "57%"}, "Tauc gap": {"bar": "missed, with an error in a change of 23%, against a bar of 9% and 39% for predicting no change", "least_change_taken_as_resolved": "26%"}, "mean bond length": {"bar": "missed, with an error in a change of 2.7% among films, against a bar of 2% and 22% for predicting no change", "least_change_taken_as_resolved": "4%"}, "mean coordination number": {"bar": "missed, with an error in a change of 13% (15% among films), against a bar of 10% and 69% for predicting no change", "least_change_taken_as_resolved": "17%"}}}, "density_g_per_cm3": {"mean": 3.152, "standard_error": 0.028, "cells": 6}, "youngs_modulus_gpa": {"mean": 75.43, "standard_error": 7.355, "cells": 6}, "refractive_index": {"mean": 1.714, "standard_error": 0.007, "cells": 4}, "static_dielectric_constant": {"mean": 9.835, "standard_error": 0.524, "cells": 4}, "tauc_gap_ev": {"mean": 5.737, "standard_error": 0.079, "cells": 4}, "mean_coordination": {"mean": 4.545, "standard_error": 0.042, "cells": 6}, "mean_bond_length_angstrom": {"mean": 1.907, "standard_error": 0.006, "cells": 6}, "formation_energy_ev_per_atom": {"mean": -2.948, "standard_error": 0.005, "cells": 6}, "reuss_lower_bound_on_youngs_modulus_gpa": 60.188, "neighbours": {"B": {"O": {"number": 3.106, "median_distance_angstrom": 1.381}}, "Ca": {"O": {"number": 6.806, "median_distance_angstrom": 2.402}}, "Mg": {"O": {"number": 5.235, "median_distance_angstrom": 2.038}}, "O": {"B": {"number": 1.148, "median_distance_angstrom": 1.381}, "Ca": {"number": 0.686, "median_distance_angstrom": 2.402}, "Mg": {"number": 0.748, "median_distance_angstrom": 2.038}, "Zr": {"number": 0.664, "median_distance_angstrom": 2.157}}, "Zr": {"O": {"number": 6.583, "median_distance_angstrom": 2.157}}}, "spectrum": {"note": "Near and below the gap it includes the defect states that so fast a quench leaves.", "photon_energy_ev": [4.7, 5.2, 5.7, 6.2, 6.7, 7.2, 7.7, 8.2, 8.7], "epsilon_2": [0.0, 0.0, 0.005, 0.117, 0.518, 1.057, 1.648, 1.973, 2.163]}, "notes_on_the_results": {"remarks": ["HSE06's highest filled and lowest empty levels at Γ, which may be a defect's, lie 5.44, 5.96, 5.81, 5.76 eV apart in the cells. It puts the six levels on each side of the gap 1.24 eV further apart, on average, than r²SCAN does.", "Tauc's line is fitted to the cells' mean r²SCAN spectrum of independent electrons, raised by that much, where α is 30,000 to 200,000 cm⁻¹. α first reaches 10,000 cm⁻¹ at 6.10 eV and 100,000 cm⁻¹ at 6.80 eV.", "The cells' own indices are 1.703, 1.731, 1.717, 1.703, and those cells' mean density is 3.121 g/cm³."]}, "run_times": ["melt and quench on the learned potential PET-MAD-S 1.6 (with VASP's single points, to correct its pressure), 6 runs (101 to 103 atoms): 3,560 to 3,799 s each on 4 vCPUs (Intel Xeon).", "r²SCAN+rVV10 relaxation in VASP, 6 runs (101 to 103 atoms): 378 to 1,319 s each on 16 vCPUs (AMD EPYC, Intel Xeon).", "r²SCAN response to a field in VASP, 4 runs (101 to 103 atoms): 827 to 1,421 s each on 16 vCPUs (AMD EPYC, Intel Xeon).", "r²SCAN+rVV10 force constants in VASP, 4 runs (101 to 103 atoms): 491 to 785 s each on 16 vCPUs (AMD EPYC, Intel Xeon).", "r²SCAN+rVV10 elastic constants in VASP, 6 runs (101 to 103 atoms): 594 to 1,136 s each on 16 vCPUs (AMD EPYC, Intel Xeon).", "HSE06 levels in VASP, 4 runs (101 to 103 atoms): 121 to 216 s each on 16 vCPUs (AMD EPYC, Intel Xeon).", "r²SCAN optical spectrum in VASP, 4 runs (101 to 103 atoms): 336 to 718 s each on 16 vCPUs (AMD EPYC, Intel Xeon)."]}